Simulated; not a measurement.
{"formula": "Sr2AlNbO6", "space_group": "Fm-3m", "property": "elastic stiffness", "method": {"name": "r²SCAN, from the stresses under strains of about 1% with the atoms relaxed, at 0 K", "program": "dft", "known_error": "In our tests of r²SCAN on semiconductors and insulators without moments, the bulk modulus was typically 6% from the measured one (167 crystals), and the shear modulus 4%, mostly too high (57)."}, "notes": ["The constants are the independent ones, in Voigt's notation.", "The first three moduli are a polycrystal's, as Hill's means of Reuss's and Voigt's bounds, and they give the sound speeds and the Debye temperature. The hydrostatic bulk modulus is a single crystal's, in the limit of zero pressure. The minimum conductivity is Cahill's estimate of what vibrations alone would carry in the same solid fully disordered, at high temperature, and isn't the crystal's.", "An elastically stable crystal can still have unstable vibrations.", "The remaining notes are on the crystal's structure and ground state.", "In a wide-gap oxide of Ti, V, Nb, Ta, Mo or W, the gap in r²SCAN is typically 0 to 15% below the measured edge of absorption, by our tests."], "values": {"bulk_modulus_GPa": 185, "shear_modulus_GPa": 117, "young_modulus_GPa": 290, "poisson_ratio": 0.24, "elastically_stable": true, "elastic_constants_GPa": {"C11": 320, "C12": 118, "C44": 129}, "density_g_per_cm3": 5.5, "hydrostatic_bulk_modulus_GPa": 185, "bulk_modulus_bounds_GPa": [185, 185], "shear_modulus_bounds_GPa": [116, 118], "universal_anisotropy_index": 0.07, "bulk_over_shear_modulus": 1.58, "young_moduli_along_x_y_z_GPa": [257, 257, 257], "linear_compressibilities_along_x_y_z_per_TPa": [1.8, 1.8, 1.8], "longitudinal_sound_speed_km_per_s": 7.87, "transverse_sound_speed_km_per_s": 4.61, "mean_sound_speed_km_per_s": 5.11, "debye_temperature_K": 668, "minimum_lattice_thermal_conductivity_W_per_m_K": 1.8}, "structure": {"cell": {"a": 7.787}, "sites": [["Sr", "8c", 0.25, 0.25, 0.25], ["Al", "4a", 0, 0, 0], ["Nb", "4b", 0.5, 0.5, 0.5], ["O", "24e", 0.2455, 0, 0]], "relaxed_in": "r²SCAN", "starting_structure": "a calculated one from the Materials Cloud three-dimensional crystals database, as copied in the data set Massive Atomic Diversity"}, "ground_state": {"method": "r²SCAN", "program": "dft", "energy_above_hull_meV_per_atom": 0, "magnetic_order": "none"}, "run_times": {"this_property": ["r²SCAN relaxation in a fixed cell for the elastic constants, 2 runs (10 atoms, 6×6×6 k-mesh, 5 steps): 16 to 17 s each on 16 vCPUs."]}}